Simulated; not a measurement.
{"formula": "Ca(PF6)2", "space_group": "P-4m2", "property": "second-order optical susceptibility", "method": {"name": "r²SCAN perturbation theory to third order, for the electrons at low frequency with the ions held, on the structure from r²SCAN+rVV10", "program": "The DFT code, with our own scripts for the figures over directions", "known_error": "In our tests on 17 crystals with gaps over 1.5 eV in r²SCAN, a main entry was typically 15% from the one measured with infrared light and at worst 3 times it, in NaNO₂, and small entries were far rougher."}, "notes": ["The response has local fields but no excitons, and keeps r²SCAN's own gap, which is about 8.9 eV on its k-mesh, though a mesh can miss the band edges.", "d is half of χ⁽²⁾, in Voigt's notation with x, y and z along a, b and c. Symmetry, and Kleinman's at low frequency, gives the entries that aren't listed, and all change sign in the inverted crystal.", "A powder's d is Kurtz and Perry's root mean square over orientations, which ignores phase matching. The largest d is a size, without its sign.", "Miller's ratio is the powder's d over the cube of the mean linear susceptibility.", "A direction in square brackets is a lattice vector's.", "The remaining notes are on the crystal's structure and ground state.", "The gap of a halide in r²SCAN+rVV10 is typically 25 to 35% too narrow, by our tests."], "caution": "Some of these results are doubtful; see the notes after them.", "values": {"powder_d_pm_per_V": 0.27, "largest_d_with_pump_and_harmonic_polarised_alike_pm_per_V": 0.37, "light_polarised_for_that_d": "along [201]", "d_pm_per_V": {"d31": -0.32}, "refractive_indices_for_light_polarised": {"across c": 1.365, "along c": 1.361}, "miller_ratio_pm_per_V": 0.429}, "structure": {"cell": {"a": 5.118, "c": 7.268}, "sites": [["Ca", "1a", 0, 0, 0], ["P", "2g", 0, 0.5, 0.2537], ["F", "2g", 0, 0.5, 0.0209], ["F", "2g", 0, 0.5, 0.4674], ["F", "8l", 0.2203, 0.2743, 0.2398]], "relaxed_in": "r²SCAN+rVV10", "starting_structure": "a calculated one, made by putting other elements into a structure from the Materials Project or the Crystallography Open Database and relaxing it with the learned potential PET-OMat"}, "ground_state": {"method": "r²SCAN+rVV10", "program": "dft", "energy_above_hull_meV_per_atom": 21, "magnetic_order": "none"}, "notes_on_the_results": {"notes": ["A vibration at Γ is imaginary, at 56i cm⁻¹, so in r²SCAN+rVV10 the crystal would distort, unless zero-point motion or heat holds it. The values are for the structure as it stands."]}, "run_times": {"this_property": ["r²SCAN DFPT Raman tensors and χ⁽²⁾ with their ground state (15 atoms, 3×3×3 k-mesh, 48-point k-mesh for the density and further k-points of its own for the field's response): 15 s on 16 vCPUs (Intel Xeon)."]}}